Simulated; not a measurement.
{"formula": "CaLu2", "space_group": "Fd-3m", "property": "plasma frequency and Fermi velocity", "method": {"name": "r²SCAN", "program": "The DFT code and BoltzTraP2 26.3.1", "known_error": "In our tests on 28 metals, its plasma frequencies missed the measured ones by 13% in the median and were mostly too high, most of all in the magnets Fe and FeSn, at 1.7 and 2.6 times the measured."}, "notes": ["BoltzTraP2 interpolated the bands from 104 irreducible k-points. The sums over the Fermi surface are at 300 K, without spin–orbit coupling. The plasma frequency is Drude's, unscreened. All electrons are taken to have one mean free path λ, which isn't calculated. Correlations that make electrons heavier are left out.", "These are the figures of the magnetic order that is given, and can change much with that order."], "caution": "The crystal's structure or ground state is in some doubt; see the notes after the results.", "values": {"plasma_frequency_eV": 2.42, "rms_fermi_velocity_1e5_m_per_s": 2.47, "resistivity_times_mean_free_path_1e-16_ohm_m2": 22.4, "spin_polarisation_of_current_percent": -30}, "structure": {"origin_choice": 2, "cell": {"a": 9.404}, "sites": [["Ca", "8a", 0.125, 0.125, 0.125], ["Lu", "16d", 0.5, 0.5, 0.5]], "relaxed_in": "r²SCAN", "starting_structure": "a calculated one from the Open Quantum Materials Database"}, "ground_state": {"method": "r²SCAN", "program": "dft", "energy_above_hull_meV_per_atom": 238, "magnetic_order": "ferromagnetic"}, "notes_on_the_results": {"notes": ["The mean plasma frequency is 1.43 eV for the majority spin and 1.96 eV for the minority spin, which add in squares. In these sums the two spins have 0.48 and 0.80 states per eV and atom, with root-mean-square velocities of 2.38 and 2.52 × 10⁵ m/s. With one relaxation time, the current's spin polarisation is 30%, in favour of the minority spin.", "The remaining notes are on the crystal's structure and ground state.", "DFT often gives a metal weak moments that the real one lacks, so this one's may not be real."]}, "run_times": {"this_property": ["r²SCAN single point with band energies, 2 runs (6 atoms, 432 k-points, spin-polarised): 15 s (bands at 20 k-points) and 18 s (bands at 45 k-points) on 4 vCPUs (AMD EPYC).", "r²SCAN single point with band energies, 3 runs (6 atoms, 432 k-points, spin-polarised): from 10 s (bands at 104 k-points) to 19 s (bands at 320 k-points) on 16 vCPUs (AMD EPYC), summing to 47 s.", "BoltzTraP2, band interpolation and Boltzmann transport, 3 runs (6 atoms): from 4 s (12 bands, 20 irreducible k-points) to 5 s (14 bands, 104 irreducible k-points) on 4 vCPUs, summing to 13 s.", "Together these used 16 vCPU-minutes."]}}